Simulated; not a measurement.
{"material": "Fm-3m ZrN(100) on P6₃/mmc Ti(10-10)", "family": "joints between two conductors", "design": {"substrate": "Ti", "film": "ZrN", "fit": 1}, "method": "One abrupt interface between two stoichiometric slabs in vacuum, at 0 K, with the film strained to the substrate. Indices are on the axes of each space group's standard setting. Each crystal was relaxed beforehand in r²SCAN+rVV10 in VASP. The learned potential PET-MAD ranked its faces and endings, and with D3 chose the arrangement, and but for magnetic metals and some other magnets set the film's thinning and inner displacements and each slab's far face, which DFT holds as they are. r²SCAN+rVV10 in our DFT code (PAW, 480 eV, dipole correction) relaxed up to 6 Å on each side of the interface, and the same atoms of each slab alone, for up to three pairs of endings. The values are those of the pair with the highest work of separation less the cost of its two cuts, which is the potential's less what the bare slabs gain in DFT.", "check_against_measurements": {"summary": "The works were compared with published values for 30 pairs. The 6 pairs of solid elements, whose values rest on estimated surface energies, were 0.27 J/m² off (root mean square), but the 24 of a metal on a carbide, nitride or boride, mostly measured as liquid drops and then raised by 28% (the median by which the solid metals' calculated surface energies exceed their liquids' measured surface tensions), were 1.3 J/m² too high on average, and their differences hardly beat predicting none (1.15 against 1.26 J/m²). The work functions of 41 faces, nearly all of elements, were 0.31 eV off, and 0.11 eV too low on average. Works between other compounds, and the distance, are unchecked. About a fifth of the library was added after this comparison: most of its magnets, ordered alloys and semimetals, every crystal of over 24 atoms, and those with Pr, Nd or a noble gas.", "properties": {"work of separation": {"bar": "missed, with an error in a change of 1.18 J/m², against a bar of 0.45 and 1.44 for predicting no change", "least_change_taken_as_resolved": "1.45 J/m²"}, "contact potential": {"bar": "missed, with an error in a change of 0.41 eV, against a bar of 0.30 and 0.82 for predicting no change", "least_change_taken_as_resolved": "0.45 eV"}}}, "warnings": ["Nothing tests how far the two crystals would react in time, or whether this interface could be grown. Other faces, endings or oxygen contents can give very different values."], "substrate": {"formula": "Ti", "space_group": "P6_3/mmc", "lattice_lengths_A": [2.93, 2.93, 4.638], "face": "(10-10)", "cells_in_the_ending": 1, "outer_planes_before_relaxing": "Ti, Ti at 0.8 Å, Ti at 2.5 Å", "bare_work_function_eV": 3.95}, "film": {"formula": "ZrN", "space_group": "Fm-3m", "lattice_lengths_A": [4.58, 4.58, 4.58], "face": "(100)", "cells_in_the_ending": 1, "outer_planes_before_relaxing": "ZrN, ZrN at 2.3 Å", "on_the_relaxed_bare_face": "each element's outermost atom lies at a depth of 0.0 Å for N and 0.2 Å for Zr", "note": "The lattice lengths are the unstrained crystal's, and the bare levels the strained film's.", "bare_work_function_eV": 2.07}, "fit": "4 cells of ZrN(100) on 3 of Ti(10-10), with [001] along [0001], in 40.8 Å² and 78 atoms; the film is strained by +1.2% and −4.0% in the plane and +0.7% along its normal", "values": {"work_of_separation_J_per_m2": 3.3, "shortest_distance_across_A": 2.15, "contact_potential_eV": -1.88}, "standard_errors": {}, "definitions": {"work_of_separation_J_per_m2": "The energy to part the interface into two relaxed slabs, with the film still strained.", "shortest_distance_across_A": "The shortest distance between an atom of the substrate and one of the film.", "contact_potential_eV": "The film's work function less the substrate's, on the bare faces that join."}, "search": ["the learned potential PET-MAD, with D3's dispersion, relaxed 32 placings, and has a work of separation of 3.23 J/m² for this one", "Ti ends, before relaxing and in one cell of its face, in Ti, Ti at 0.8 Å, Ti at 2.5 Å", "ZrN ends, before relaxing and in one cell of its face, in ZrN, ZrN at 2.3 Å"], "other_endings": [], "bonding": "shortest distance across 2.15 Å (N–Ti, the film's atom first); contacts within 1.17 times their covalent radii and 0.7 Å of both atoms' shortest: N–Ti 7.4 per nm² at 2.15–2.25 Å, Zr–Ti 12.3 per nm² at 2.80–3.01 Å", "structure": {"cell_A": [[0.0, 4.638, 0.0], [-8.79, 0.0, 0.0], [0.0, 0.0, 38.4]], "symbols": "Ti Ti Ti Ti Ti Ti Ti Ti Ti Ti Ti Ti Ti Ti Ti Ti Ti Ti Ti Ti Ti Ti Ti Ti Ti Ti Ti Ti Ti Ti Zr N Zr N Zr N Zr N Zr N Zr N Zr N Zr N Zr N Zr N Zr N Zr N Zr N Zr N Zr N Zr N Zr N Zr N Zr N Zr N Zr N Zr N Zr N Zr N", "substrate_atoms": 30, "positions_from_the_learned_potential_A": [[-2.94, 3.48, 6.93], [-4.4, 1.16, 7.73], [-4.4, 3.48, 9.32], [-5.86, 1.16, 10.14], [-2.93, 3.48, 11.83], [-4.39, 1.16, 12.67], [-4.31, 3.48, 14.38], [-5.66, 1.16, 14.99], [-2.93, 3.46, 17.67], [-4.78, 1.14, 17.75], [-0.01, 3.48, 6.93], [-1.47, 1.16, 7.73], [-1.47, 3.48, 9.32], [-2.93, 1.16, 10.14], [-0.0, 3.48, 11.83], [-1.46, 1.16, 12.67], [-1.56, 3.48, 14.39], [-2.93, 1.15, 15.5], [-0.15, 3.46, 16.77], [-1.08, 1.14, 17.75], [-5.87, 3.48, 6.93], [-7.33, 1.16, 7.73], [-7.33, 3.48, 9.32], [-0.0, 1.16, 10.14], [-5.86, 3.48, 11.83], [-7.32, 1.16, 12.67], [-7.33, 3.48, 14.45], [-0.21, 1.17, 14.98], [-5.71, 3.46, 16.77], [-7.33, 1.13, 16.69], [-5.12, 1.14, 31.25], [-2.93, 1.14, 31.47], [-5.12, 3.46, 29.05], [-5.12, 1.14, 29.08], [-5.12, 1.14, 26.76], [-7.32, 1.14, 26.76], [-5.12, 3.46, 24.46], [-5.12, 1.14, 24.46], [-5.14, 1.14, 22.14], [-5.13, 3.46, 22.13], [-5.16, 3.46, 19.8], [-5.13, 1.14, 19.84], [-0.73, 1.14, 31.25], [-7.32, 1.14, 31.47], [-0.73, 3.46, 29.05], [-0.73, 1.14, 29.08], [-0.73, 1.14, 26.76], [-2.93, 1.14, 26.76], [-0.73, 3.46, 24.46], [-0.73, 1.14, 24.46], [-0.71, 1.14, 22.14], [-0.73, 3.46, 22.13], [-0.7, 3.46, 19.79], [-0.72, 1.14, 19.83], [-7.32, 3.46, 31.25], [-5.12, 3.46, 31.47], [-7.32, 1.14, 29.05], [-7.32, 3.46, 29.08], [-7.32, 3.46, 26.76], [-0.73, 3.46, 26.76], [-7.32, 1.14, 24.46], [-7.32, 3.46, 24.46], [-7.32, 3.46, 22.17], [-7.32, 1.14, 22.09], [-7.32, 1.14, 19.6], [-7.32, 3.46, 20.0], [-2.93, 3.46, 31.25], [-0.73, 3.46, 31.47], [-2.93, 1.14, 29.05], [-2.93, 3.46, 29.08], [-2.93, 3.46, 26.76], [-5.12, 3.46, 26.76], [-2.93, 1.14, 24.46], [-2.93, 3.46, 24.46], [-2.93, 3.46, 22.14], [-2.93, 1.14, 22.17], [-2.93, 1.14, 19.93], [-2.93, 3.46, 19.86]], "relaxed_positions_A": [[-2.94, 3.48, 6.93], [-4.4, 1.16, 7.73], [-4.4, 3.48, 9.32], [-5.86, 1.16, 10.14], [-2.93, 3.48, 11.83], [-4.39, 1.16, 12.67], [-4.32, 3.48, 14.37], [-5.64, 1.17, 15.01], [-2.93, 3.46, 17.68], [-4.75, 1.14, 17.76], [-0.01, 3.48, 6.93], [-1.47, 1.16, 7.73], [-1.47, 3.48, 9.32], [-2.93, 1.16, 10.14], [0.0, 3.48, 11.83], [-1.46, 1.16, 12.67], [-1.54, 3.48, 14.37], [-2.93, 1.15, 15.46], [-0.14, 3.46, 16.8], [-1.11, 1.14, 17.76], [-5.87, 3.48, 6.93], [-7.33, 1.16, 7.73], [-7.33, 3.48, 9.32], [-0.0, 1.16, 10.14], [-5.86, 3.48, 11.83], [-7.32, 1.16, 12.67], [-7.32, 3.48, 14.52], [-0.22, 1.17, 15.01], [-5.72, 3.46, 16.8], [-7.32, 1.13, 16.63], [-5.13, 1.14, 31.27], [-2.93, 1.14, 31.49], [-5.13, 3.46, 29.07], [-5.13, 1.14, 29.11], [-5.13, 1.14, 26.79], [-7.32, 1.14, 26.79], [-5.13, 3.46, 24.48], [-5.13, 1.14, 24.48], [-5.15, 1.14, 22.12], [-5.13, 3.46, 22.12], [-5.16, 3.46, 19.76], [-5.14, 1.14, 19.87], [-0.73, 1.14, 31.27], [-7.32, 1.14, 31.49], [-0.73, 3.46, 29.07], [-0.73, 1.14, 29.11], [-0.73, 1.14, 26.79], [-2.93, 1.14, 26.79], [-0.73, 3.46, 24.48], [-0.73, 1.14, 24.48], [-0.71, 1.14, 22.12], [-0.73, 3.46, 22.12], [-0.7, 3.46, 19.76], [-0.72, 1.14, 19.87], [-7.32, 3.46, 31.27], [-5.13, 3.46, 31.49], [-7.33, 1.14, 29.07], [-7.32, 3.46, 29.11], [-7.32, 3.46, 26.79], [-0.73, 3.46, 26.79], [-7.32, 1.14, 24.48], [-7.32, 3.46, 24.48], [-7.32, 3.46, 22.17], [-7.32, 1.14, 22.11], [-7.32, 1.14, 19.52], [-7.32, 3.46, 20.01], [-2.93, 3.46, 31.27], [-0.73, 3.46, 31.49], [-2.93, 1.14, 29.07], [-2.93, 3.46, 29.11], [-2.93, 3.46, 26.79], [-5.13, 3.46, 26.79], [-2.93, 1.14, 24.48], [-2.93, 3.46, 24.48], [-2.93, 3.46, 22.15], [-2.93, 1.14, 22.16], [-2.93, 1.14, 19.89], [-2.93, 3.46, 19.92]], "largest_force_eV_per_A": 0.047}, "run_times": ["structure search with the learned potential PET-MAD and D3 (78 atoms): 94 s on 16 vCPUs (AMD EPYC).", "r²SCAN+rVV10 relaxation of a slab in our DFT code, 3 runs (30 to 78 atoms): 32 to 180 s each on 16 vCPUs (AMD EPYC, Intel Xeon).", "r²SCAN+rVV10 single point of a slab in our DFT code, 3 runs (30 to 78 atoms): 32 to 138 s each on 16 vCPUs (AMD EPYC)."]}